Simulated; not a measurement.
{"formula": "SrPd2Pt", "space_group": "R-3m", "property": "Bader charges", "method": {"name": "r²SCAN, with Bader's analysis of the density", "program": "our DFT code", "known_error": "In our tests on over 100 crystals, our DFT code's and VASP's mean charges of an element differed by 0.01 e in the median, and by about 0.3 e at most, in perchlorates, where our DFT code's match a calculation with all the electrons."}, "notes": ["Sites are numbered by element in the order of the structure's list, and are given only where an element's atoms differ by 0.05 e or more.", "A Bader charge is not an oxidation state: in a salt it's usually smaller, and in an alloy it also counts how the atoms share the space.", "Our own script averages the atoms' charges, and gives any maximum of the density on a bond between two like atoms of a non-metal or metalloid to those atoms.", "Electrons between the atoms, as in an electride, count as an atom's unless the density has a maximum there.", "The values leave out spin–orbit coupling."], "values": {"mean_charges_e": {"Sr": 1.38, "Pd": -0.38, "Pt": -0.63}, "charges_of_unlike_sites_e": {"Sr1": 1.44, "Sr2": 1.35, "Pt1": -0.87, "Pt2": -0.51}, "mean_basin_volumes_Å3": {"Sr": 17.4, "Pd": 19.3, "Pt": 21.3}}, "structure": {"cell": {"a": 5.501, "c": 26.566}, "sites": [["Sr", "3a", 0, 0, 0], ["Sr", "6c", 0, 0, 0.14], ["Pd", "18h", 0.1661, 0.8339, 0.2507], ["Pt", "3b", 0, 0, 0.5], ["Pt", "6c", 0, 0, 0.3321]], "relaxed_in": "r²SCAN", "starting_structure": "a calculated one from the Open Quantum Materials Database"}, "ground_state": {"method": "r²SCAN", "program": "our DFT code", "energy_above_hull_meV_per_atom": 59, "magnetic_order": "none"}, "run_times": {"this_property": ["Our DFT code, r²SCAN single point with Bader charges (12 atoms, 500 k-points): 75 s on 4 vCPUs (Intel Xeon)."]}}